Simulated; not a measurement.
{"formula": "TmPO4", "space_group": "I4_1/amd", "property": "the electronic and static permittivities, Born charges and optical vibrations at Γ", "method": {"name": "the dielectric response, starting from the crystal as relaxed in r²SCAN0", "program": "our DFT code", "run_in": "r²SCAN0", "as_run": ["Our DFT code calculated the response to a field and the vibrations at Γ by perturbation theory in r²SCAN0, for the relaxed crystal."], "by_quantity": ["birefringence: r²SCAN0, of the electrons alone, at long wavelengths; in size", "refractive index: r²SCAN0, of the electrons alone, at long wavelengths"], "in_general": "Perturbation theory gives the electronic permittivity and, except in most magnets, the Born charges. Where it can't take the ground state's functional, another stands in. Harmonic vibrations give the ions' part. Against measurements, r²SCAN's electronic permittivity was typically 5% off (HSE06's 2%), at worst 31% high or 66% low, and the top frequency 3%. Across 120 crystals, r²SCAN's static permittivity was typically 4% off below 20, and 21% above. Our DFT code gives the electrons' response and force constants. A repeat uses VASP. Our own scripts take slopes where runs give only forces or Berry phases, impose symmetry and sum rules, find the modes, and apply Gonze and Lee's formulas.", "caveats": ["Our PAW files hold the 4f electrons of Tm in the core, as those of a trivalent ion, so its 4f moments and levels are left out unless a method treats that shell by name."]}, "notes": ["Our DFT code calculated the response to a field and the vibrations at Γ by perturbation theory in r²SCAN0, for the relaxed crystal."], "values": {"electronic_permittivity": 2.93, "static_permittivity": 8.0, "refractive_index": 1.712, "birefringence": 0.083, "lowest_optical_vibration_at_Γ_in_cm⁻¹": 126, "highest_vibration_at_Γ_without_the_longitudinal_shift_in_cm⁻¹": 1110, "highest_vibration_at_Γ_with_the_longitudinal_shift_in_cm⁻¹": 1239}, "structure": {"origin_choice": 2, "cell": {"a": 6.771, "c": 5.92}, "sites": [["Tm", "4a", 0, 0.75, 0.125], ["P", "4b", 0, 0.25, 0.375], ["O", "16h", 0, 0.0739, 0.2133]], "relaxed_in": "r²SCAN0", "starting_structure": "a measured one from the Crystallography Open Database"}, "notes_on_the_results": {"notes": ["Electronic permittivity ε∞, with the ions held: 2.83 in the plane of a and b and 3.12 along c, with a mean of 2.93. Well below the gap and above the vibrations, the mean gives a refractive index of 1.712, and the birefringence is 0.083, with the higher index for a field along c.", "Born charges in e, as means over directions: Tm +3.86, P +3.73 (principal values +3.43, +3.43 and +4.32), O −1.90 (principal values −2.83, −1.78 and −1.08).", "Static permittivity, with the ions free and the cell held: 7.62 in the plane of a and b and 8.74 along c, with a mean of 7.99. Of the 5.06 that the ions add to the mean, 2.40 comes from the vibration at 209 cm⁻¹ (kinetic energy 48% O, 35% Tm and 17% P), 1.51 from that at 272 cm⁻¹ (55% O, 35% Tm and 11% P) and 0.49 from that at 1033 cm⁻¹ (59% O and 41% P). The polar vibrations' mean frequency, weighted by what each adds and taken over inverse squares, is 255 cm⁻¹.", "Optical vibrations at Γ, without the longitudinal shift, run from 126 to 1110 cm⁻¹, and number 33. The lowest one's kinetic energy is 100% O, and the highest one's 61% O and 39% P. With the field that a long polar wave brings, the highest frequency in any direction is 1239 cm⁻¹, and that vibration's kinetic energy is 53% O and 47% P."]}, "run_times": {"this_calculation": ["Our DFT code, r²SCAN0 DFPT Γ-point phonons with their ground state (12 atoms, 4×4×4 k-mesh): 7.4 min on 16 vCPUs (AMD EPYC).", "Our DFT code, r²SCAN0 single point (12 atoms, 3×3×3 k-mesh): 53 s on 16 vCPUs (Intel Xeon).", "Our DFT code, r²SCAN0 DFPT permittivity and Born charges with their ground state (12 atoms, 3×3×3 k-mesh): 71 s on 16 vCPUs (Intel Xeon).", "Together these used 2.5 vCPU-hours."]}}